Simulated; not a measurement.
{"formula": "CdZn4S5", "space_group": "P3m1", "property": "large polarons", "method": {"name": "r²SCAN, by Fröhlich's model and Feynman's solution of it, from the band masses, the Born charges and the vibrations at Γ", "program": "dft", "known_error": "In our tests on six simple semiconductors and halides, the electrons' coupling lay within 20% of the value that follows from measurements in five (listed by Devreese, arXiv:cond-mat/0004497) and was half of it in CuCl (whose measured phonon we took from memory), and holes, edges of d or f bands and compounds of Pb, Bi or Po weren't tested."}, "notes": ["Masses are in electron masses, at the polar phonons' energy from each band edge, and α is the Fröhlich coupling. The model leaves out short-range forces, which can trap a carrier whatever its α.", "The remaining notes are on the crystal's structure and ground state.", "The gap in r²SCAN is typically 20 to 30% too narrow, by our tests."], "caution": "Some of these results are doubtful; see the notes after them.", "structure": {"cell": {"a": 3.864, "c": 31.972}, "sites": [["Cd", "1a", 0, 0, 0], ["Cd", "1a", 0, 0, 0.2094], ["Zn", "1a", 0, 0, 0.4092], ["Zn", "1a", 0, 0, 0.6029], ["Zn", "1a", 0, 0, 0.7966], ["Zn", "1b", "1/3", "2/3", 0.1027], ["Zn", "1b", "1/3", "2/3", 0.3123], ["Zn", "1b", "1/3", "2/3", 0.506], ["Zn", "1b", "1/3", "2/3", 0.6998], ["Zn", "1b", "1/3", "2/3", 0.8932], ["S", "1a", 0, 0, 0.0791], ["S", "1a", 0, 0, 0.2885], ["S", "1a", 0, 0, 0.4822], ["S", "1a", 0, 0, 0.676], ["S", "1a", 0, 0, 0.8697], ["S", "1b", "1/3", "2/3", 0.1754], ["S", "1b", "1/3", "2/3", 0.3854], ["S", "1b", "1/3", "2/3", 0.5791], ["S", "1b", "1/3", "2/3", 0.7728], ["S", "1b", "1/3", "2/3", 0.9659]], "relaxed_in": "r²SCAN", "starting_structure": "a calculated one from the Materials Project"}, "values": {"electron_frohlich_coupling": 0.615, "electron_polaron_binding_meV": 25, "electron_polaron_mass_m_e": 0.26, "hole_frohlich_coupling": null, "hole_polaron_binding_meV": null, "hole_polaron_mass_m_e": null, "mean_longitudinal_polar_phonon_meV": 41}, "ground_state": {"method": "r²SCAN", "program": "dft", "energy_above_hull_meV_per_atom": 23, "magnetic_order": "none"}, "notes_on_the_results": {"notes": ["ε∞ is 5.43 and ε₀ is 8.63, and 1/ε∞ − 1/ε₀, as a mean over directions, is 0.0684. The longitudinal polar modes that screen most lie at about 41 meV.", "Electrons, at Γ: the conductivity mass is 0.24, and α uses ⟨√m⟩² = 0.24. Summed over the polar modes, α is 0.62, and with a mean phonon of 41 meV the length √(ħ/2mω) is 19.8 Å. The polaron is bound by 25.1 meV, and its mass is 0.26.", "Holes, at Γ: the conductivity mass is 2.0, and α uses ⟨√m⟩² = 1.7, over 2 bands. Summed over the polar modes, α is 1.64, and with a mean phonon of 41 meV the length √(ħ/2mω) is 7.4 Å. The polaron is bound by 68.2 meV, and its mass is 3.0. With the band's anisotropy, the coupling is taken to add to the polaron's mass as α = 2.24 would in a round band. The bands' mixing, which is left out, would make the polaron heavier. By direction and band, the masses run from about 0.27 to 160 or more, so one mass stands for them only roughly. None of these numbers for the holes counts as a value, since in some directions their band turns back short of the energy at which its mass is fitted, which can make the conductivity mass several times too light."]}, "run_times": {"this_property": ["r²SCAN DFPT Γ-point phonons, permittivity and Born charges with their ground state (20 atoms, 49 k-points, further k-points of its own for the field's response): 2.2 min on 16 vCPUs (AMD EPYC).", "r²SCAN single point with band energies (20 atoms, 36 k-points, bands at 56 k-points): 21 s on 16 vCPUs (AMD EPYC).", "Together these used 42 vCPU-minutes."]}}